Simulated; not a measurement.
{"formula": "Sc4Mg5Zr", "space_group": "P4/mmm", "property": "magnetic moments under pressure", "method": {"name": "r²SCAN, from cells of slightly less and more volume with the shape and atoms relaxed, at 0 K", "program": "dft", "known_error": "In our tests of r²SCAN on three strongly magnetic metals, the net moment's fall with pressure was within 12% of the measured one in two of them, but three times too small in YFe₂, and in 29 crystals whose d ln m/d ln V was 1 or more, another meta-GGA found no magnetic order in half, and typically differed by a factor of two in the rest."}, "caution": "The crystal's structure or ground state is in some doubt; see the notes after the results.", "structure": {"cell": {"a": 3.556, "c": 18.16}, "sites": [["Sc", "2g", 0, 0, 0.1008], ["Sc", "2g", 0, 0, 0.3049], ["Mg", "1c", 0.5, 0.5, 0], ["Mg", "2h", 0.5, 0.5, 0.2028], ["Mg", "2h", 0.5, 0.5, 0.4028], ["Zr", "1b", 0, 0, 0.5]], "relaxed_in": "r²SCAN", "starting_structure": "a calculated one from the Alexandria database"}, "values": {"log_moment_slope_with_log_volume": 0.77, "hydrostatic_bulk_modulus_GPa": 55.5}, "ground_state": {"method": "r²SCAN", "program": "dft", "energy_above_hull_meV_per_atom": 33, "magnetic_order": "antiferromagnetic", "kind_of_order_is_decided_in_this_method": false}, "notes_on_the_results": {"notes": ["With 2% less and more volume (steps of 0.02 in ln V), and the shape and atoms relaxed, in the same magnetic order, the pressure changes by +1.15 and −1.07 GPa, which is a bulk modulus of 55.5 GPa. Each 1% of volume changes a by 0.32% and c by 0.36%.", "The integral of the spin density's size, which is 0.08 μB per atom, changes by −1.38% when squeezed and by +1.69% when stretched, so d ln m/d ln V is 0.77.", "The remaining notes are on the crystal's structure and ground state.", "The magnetic order is undecided, since the lowest states are too close to rank with confidence. DFT often gives a metal weak moments that the real one lacks, so this one's may not be real."]}, "run_times": {"this_property": ["r²SCAN relaxation in a fixed cell, 7 runs (10 atoms, 392 k-points, spin-polarised): from 24 s (1 step) to 97 s (3 steps) on 16 vCPUs, summing to 5.8 min."]}}